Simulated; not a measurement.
{"step": "BO* → B* + O*", "face": "NbSi₂(10-12)", "about": "Part of a survey of atoms and small clusters of C, B, Si and P, some with N or O, which a precursor or co-reactant might leave in the thermal atomic layer deposition of NbSi2 on itself. The slab was cut from the crystal at rev-vdW-DF2's lattice (a = 4.810, c = 6.607 Å), and is 7.6 Å thick, with its lowest 52% of atoms held and Si outermost. In rev-vdW-DF2 it had the lowest surface energy, by only 1 to 3%, of 24 endings of 6 low-index faces that aren't polar, each in its smallest cell, at chemical potentials midway between those of the film's equilibria with its two neighbouring solids. In rev-vdW-DF2's tests of this slab with Cl, CO and an adatom, a finer k-mesh than the energies' moved an energy of adsorption by up to 0.006 eV (0.5%), a wider cell (where the site was the same) by 0.01 eV (1.0%), and more held layers by 0.03 eV (2.5%), where the percentages are of those energies' mean size.", "method": "Plane-wave PAW DFT in our DFT code. rev-vdW-DF2 made the structures and vibrations, from starts that learned potentials proposed, and r²SCAN+rVV10, optB88-vdW and RPBE are single points on those structures. optB88-vdW is close kin to rev-vdW-DF2, so their agreement shows little, and RPBE has no dispersion, so it binds large fragments too weakly. A star marks what is adsorbed. Each fragment is alone in its cell on a clean face, where a film that grows is crowded and rough. Energies are electronic, with no zero-point energy unless they say so. The slab is Nb27Si60, with its lowest 45 atoms held, in a cell of 1.53 nm² by 22.5 Å, with a dipole correction. Its k-mesh is 2×2 shifted for structures and 3×3 shifted for energies, which are extrapolated from a Gaussian smearing of 0.2 eV. Each energy had a search for lower electronic states. rev-vdW-DF2's also tested for a magnet, and the other methods have spin only where it found one. Wavenumbers are with the slab held still, so by the reduced mass the stretch of a bond to one of its atoms is too low, by up to about half where that atom is much the lighter. Reactants and products are each at their lowest found, and apart, from runs that aren't among those timed here. Atoms count as bonded within 1.22 times the sum of their covalent radii plus 0.1 Å, and hollows of different stacking aren't told apart.", "search": "The learned potential PET-MAD began 18 scans and 40 guesses with the bonds half made, and refined the lowest, which it also tried at 24 other places. Another learned potential climbed from 32 copies of the lowest tops. DFT tried 4 of the lowest paths, and a lower one may exist. Moves between sites and conformers are taken to be faster than the step. One calculator jumped between all these structures, which is the likely cause of any warning on its trajectory's energy.", "known_errors": ["Against 15 barriers of small molecules on Ru, Rh, Ir and NiAl, derived from measurements (three are those of functionals that match molecular beams, one of them RPBE), the mean absolute error was 0.41 eV (46% of the mean size) in rev-vdW-DF2, 0.50 (55%) in r²SCAN+rVV10, 0.35 (39%) in optB88-vdW and 0.16 (18%) in RPBE. On average rev-vdW-DF2 put the 7 from the gas 0.56 eV (77%) too low, the 5 splittings on the surface 0.29 eV (31%) too low and the 3 recombinations 0.28 eV (22%) too high. In rev-vdW-DF2, 29 differences between them of over 0.2 eV (0.87 on average) were 58% off, and 86% had the right sign. So rev-vdW-DF2 missed our pass mark (0.2 eV and 25%, with differences under 50% off and 85% right in sign). RPBE met it. Trends between faces are barely tested. No measured case had a halogen, a precursor or a large ligand, or was on Mo or a silicide.", "No measured case had B, Si, P, a bare cluster or a C–C scission, and the error in an energy of formation grows with each atom.", "A random 162 steps were searched again on PET-MAD alone, about three times as hard and from another seed. In rev-vdW-DF2 its top was over 0.1 eV lower (about 14% of a typical barrier) in 24, and that much higher in 11. Only 10 of the lower ones were converged saddles that lead to the products, and those were at most 0.5 eV lower.", "As a test of the program alone, VASP made r²SCAN+rVV10 single points on the same structures for 1099 steps of smaller fragments without spin. Its barriers differed from our DFT code's by a mean 0.004 eV (0.6% of their mean size), and by at most 0.03."], "outcome": "The top is a saddle that was converged on DFT's forces, with a negative curvature along its mode. DFT relaxations from its two sides gave the structures before and after it. Those could stop at 0.05 eV/Å, so either may be a shelf and no true minimum.", "top_above_the_reactants_eV": {"rev-vdW-DF2": 0.67, "r²SCAN+rVV10": 0.72, "optB88-vdW": 0.62, "RPBE": 0.64, "range": "0.10 eV, 15% of their mean size (0.10 eV without RPBE)"}, "reaction_energy_eV": {"rev-vdW-DF2": -0.67, "r²SCAN+rVV10": -0.74, "optB88-vdW": -0.78, "RPBE": -0.6, "range": "0.18 eV, 26% of their mean size (0.11 eV without RPBE)", "signs": "agree"}, "rates": {"about": "By transition-state theory, at kT/h over the highest in free energy of the top and the two sides, with no tunnelling, diffusion or count of equivalent paths. Where two fragments meet, a constant is per site, and is to be multiplied by both coverages. The adsorbate's atoms vibrate harmonically on a rigid slab, with imaginary modes and those under 50 cm⁻¹ raised to that, which understates the entropy of what is loosely bound.", "°C": [200, 300, 400], "forward": {"rev-vdW-DF2_zero_point_change_to_the_top_eV": -0.02, "rev-vdW-DF2_prefactor_over_the_top_at_300_°C_per_s": "4.2e+12", "log10_rate_constant_per_s": {"rev-vdW-DF2": [5.7, 6.9, 7.8], "r²SCAN+rVV10": [5.2, 6.5, 7.4], "optB88-vdW": [6.3, 7.4, 8.2], "RPBE": [6.0, 7.2, 8.0], "range": [1.1, 0.9, 0.8], "range_without_RPBE": [1.1, 0.9, 0.8]}}, "backward": {"rev-vdW-DF2_zero_point_change_to_the_top_eV": -0.02, "rev-vdW-DF2_prefactor_over_the_top_at_300_°C_per_s": "7.0e+12", "log10_rate_constant_per_s": {"rev-vdW-DF2": [-1.3, 1.2, 2.9], "r²SCAN+rVV10": [-2.6, 0.2, 2.1], "optB88-vdW": [-1.9, 0.7, 2.5], "RPBE": [-0.2, 2.1, 3.7], "range": [2.4, 1.9, 1.6], "range_without_RPBE": [1.3, 1.0, 0.8]}}}, "in_rev-vdW-DF2": {"apart": {"BO*": "B to 2 Nb and 1 Si; O to 1 Nb and 1 Si", "B*": "B to 3 Nb and 3 Si", "O*": "O to 2 Nb and 1 Si"}, "along_the_path": {"before": {"eV_against_the_top_on_the_structures_mesh": -0.59, "parting_B1–O2_Å": 1.49, "bonded": "B to 3 Nb and 3 Si; O to 1 Nb and 1 Si"}, "top": {"eV_against_the_top_on_the_structures_mesh": 0.0, "parting_B1–O2_Å": 2.16, "bonded": "B to 3 Nb and 3 Si; O to 1 Nb and 1 Si"}, "after": {"eV_against_the_top_on_the_structures_mesh": -0.15, "parting_B1–O2_Å": 2.67, "bonded": "B to 3 Nb and 3 Si; O to 1 Nb and 1 Si"}}, "at_the_top": {"bonds_to_the_slab_Å": {"B1–Si(s)": [1.95, 1.97, 2.21], "B1–Nb(s)": [2.52, 2.53, 2.54], "O2–Si(s)": [1.66], "O2–Nb(s)": [2.12]}, "bader_charge_e": -2.77, "bader_charges_e": {"B1": -1.43, "O2": -1.34}, "work_function_eV": {"clean": 4.98, "with_it": 4.97}, "d_band_centre_of_the_bonded_atoms_when_clean_eV": 0.62, "largest_move_of_a_slab_atom_Å": 0.42, "wavenumbers_cm-1": "187i 298 366 486 637 649", "structure_Å": "B1 0.00 0.00 -0.33; O2 1.21 -1.16 1.03; Si(s) 0.39 -0.23 -2.23; Nb(s) 1.05 2.16 -1.14; Nb(s) -2.03 -1.27 -1.13; Nb(s) 2.42 -0.68 -0.63; Si(s) -1.50 1.27 -0.22; Si(s) 0.09 -2.12 0.27"}}, "notes_on_the_results": {"doubts": ["O* moves an atom of the slab by 0.78 Å, so it doesn't simply lie on the face as that was cut."]}, "run_times": ["a search for a fragment's poses with the learned potential PET-MAD (89 atoms): 169 s on 16 vCPUs (AMD EPYC).", "a search for a step's saddles with the learned potential PET-MAD (89 atoms): 665 s on 16 vCPUs (Intel Xeon).", "rev-vdW-DF2 search for a saddle and its ends in our DFT code, with the learned potential PET-MAD choosing the steps, 2 runs (89 atoms): 281 to 647 s each on 16 vCPUs (AMD EPYC).", "rev-vdW-DF2 relaxation of a slab in our DFT code (87 atoms): 33 s on 16 vCPUs (AMD EPYC).", "rev-vdW-DF2 single point on a slab in our DFT code, with a search for lower electronic states, 3 runs (87 to 89 atoms): 16 to 267 s each on 16 vCPUs (AMD EPYC, Intel Xeon).", "r²SCAN+rVV10 single point on a slab in our DFT code, with a search for lower electronic states, 2 runs (87 to 89 atoms): 123 to 126 s each on 16 vCPUs (AMD EPYC).", "optB88-vdW single point on a slab in our DFT code, with a search for lower electronic states, 2 runs (87 to 89 atoms): 36 to 73 s each on 16 vCPUs (AMD EPYC, Intel Xeon).", "RPBE single point on a slab in our DFT code, with a search for lower electronic states, 2 runs (87 to 89 atoms): 31 to 35 s each on 16 vCPUs (AMD EPYC).", "searches for saddles and their ends with a learned potential, and not DFT (89 atoms): 26 s on one shared H100.", "rev-vdW-DF2 force constants of an adsorbate by finite differences in our DFT code (89 atoms): 225 s on 16 vCPUs (AMD EPYC)."]}